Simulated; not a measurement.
{"formula": "Sr6ZrO8", "space_group": "Fm-3m", "property": "point defect", "of": {"defect": "Zr on Sr's site"}, "method": {"name": "r²SCAN supercell at one k-point, searched from several starting structures in PBEsol, corrected for its size, and set against HSE06's band edges", "program": "VASP 6.6.1, with our DFT code for the band edges and the permittivity, and pydefect 0.10.1 for the correction", "known_error": "This sort of defect wasn't checked systematically, but donors' levels deeper than 0.1 eV were 0.4 eV from measured ones on average, and anion vacancies' 0.6 eV; formation energies were 0.5 eV off for Schottky and Frenkel pairs, nearly all in halides, and a like calculation of neutral oxygen vacancies was 0.8 eV off."}, "notes": ["Where Zr has a partly filled d or f shell, its levels are less sure, since r²SCAN misplaces such a shell.", "Each charge's spin was chosen at a k-point that splits degenerate levels, and in PBEsol unless another came close there, so a higher one may be the true one. Only the nearest neighbours are listed, so longer bonds may be left out. HSE06 often makes so wide a gap too narrow, by a few tenths of an eV or, in the widest, by over 2 eV, so levels may lie further from one edge or both than is given, and one just inside the true gap may be missed. The edges' error also passes into the formation energies of charged states, and of those with a shallow or localised carrier.", "The remaining notes are on the crystal's structure and ground state.", "The gap in r²SCAN is typically 20 to 30% too narrow, by our tests."], "caution": "Some of these results are doubtful; see the notes after them.", "values": {"host_band_gap_eV": 5.3, "stable_charges": [2, 1], "further_charges_may_be_stable": true, "transition_levels": [{"charges": "+2/+1", "above_valence_band_eV": null, "below_conduction_band_eV": null}], "formation_energy_with_fermi_level_at_valence_band_top_eV": {"+2": -6.84, "+1": null}, "formation_energy_with_fermi_level_in_mid_gap_eV": -1.55, "growth_for_these_energies": {"favours_the_defect": "most", "chemical_potentials_from_elements_at_0_K_eV": {"Zr": -0.11, "Sr": 0.0}, "in_equilibrium_with": ["the phases into which the crystal would decompose, in its place", "elemental Sr", "solid SrO from the Materials Project", "solid SrZrO₃ from the Materials Project"]}, "opposite_growth": {"chemical_potentials_from_elements_at_0_K_eV": {"Zr": -9.81, "Sr": -4.85}, "in_equilibrium_with": ["the phases into which the crystal would decompose, in its place", "O₂ gas at 1000 K and 1 bar", "solid SrO from the Materials Project", "solid SrZrO₃ from the Materials Project"], "adds_to_formation_energy_eV": 4.85}, "unpaired_electrons": {"+2": 0, "+1": 1}}, "structure": {"cell": {"a": 10.145}, "sites": [["Sr", "24d", 0, 0.25, 0.25], ["Zr", "4a", 0, 0, 0], ["O", "8c", 0.25, 0.25, 0.25], ["O", "24e", 0.211, 0, 0]], "relaxed_in": "r²SCAN", "starting_structure": "a calculated one from the Alexandria database"}, "ground_state": {"method": "r²SCAN", "program": "our DFT code", "energy_above_hull_meV_per_atom": 19, "magnetic_order": "none"}, "notes_on_the_results": {"notes": ["Charges from +2 to −2 were calculated, in a supercell of 60 atoms whose images lie 10.1 Å apart. There, at one mean-value k-point, away from Γ, VASP relaxed 22 defect structures with PBEsol, and then, with r²SCAN, the best at each charge that the defect held. A relaxation stops, often at its first step in the second functional, once it is predicted to gain under 4 meV more in the first or 8 meV in the second, and that gain is counted. One that runs out of steps may have up to 50 meV left. The size correction (after Kumagai and Oba) uses a static permittivity of 13.7.", "Aligned by the mean electrostatic potential, HSE06's valence-band top lies 0.74 eV below r²SCAN's, and its conduction-band bottom 0.24 eV above r²SCAN's, whose gap is 4.32 eV with the supercell's settings. Unless it is said below, a deep level stays put while those edges move, so its depth changes by that edge's shift.", "At a charge of +2, it has 6 O at 2.17 to 2.21 Å, where Sr had 6 O at 2.54 to 2.57 Å. At a charge of −1, with three unpaired electrons and 79% of the atoms' spin on one Zr, it has 6 O at 2.50 to 2.55 Å, where Sr had 6 O at 2.54 to 2.57 Å. At a charge of +1 the defect has the localised electron. 78% of its orbital is on one Zr. The Zr's 6 bonds to O, of 2.17 to 2.21 Å, lengthen by between 0.00 and 0.18 Å.", "These energies put the crystal 19 meV per atom above its competing phases of other formulas, which is within the functional's error, so it is taken as level with them, which narrows the chemical potentials' range or fixes them.", "The following capture's numbers are only for information, and aren't settled, since the energy of one of its two charges isn't. At a charge of +1 the defect can capture a hole from the valence-band top, which frees 3.94 eV. The atoms then move, by 1.7 amu^½ Å in mass-weighted distance, and give 1.29 eV to phonons, so the emission peaks at 2.66 eV. Of that relaxation, 0.47 eV is the correction for the cell's size, mostly for the ions' polarisation beyond it. The motion and its forces are only those within the cell. By the forces that set off that motion, the phonons' mean energy is 54 meV, and so the Huang–Rhys factor is 24. That makes the band 0.62 eV wide at half its height in the cold, and 0.70 eV at 300 K. The two states' parabolas cross 1.4 eV up, which is the classical barrier to capture without light. Any error in HSE06's gap passes into these energies.", "These further numbers aren't settled. By r²SCAN's own states, at +2, +1, 0, −1 and −2, without the trapped one, (+1/0) lies 0.49 eV below the conduction-band bottom, and (0/−1) lies 0.31 eV below the conduction-band bottom.", "At a charge of +1 the electron settles deeply on Zr, whose empty d levels r²SCAN may put far too low, so that charge's energy and levels aren't settled. Whether a charge more negative than +1 is stable isn't known, since that turns on an energy that this method can't give.", "These numbers aren't settled, and are only for information. With the Fermi level at the valence-band top, the formation energy came out at −2.90 eV at a charge of +1 and 7.47 eV at −1. A localised carrier's energy is from an orbital of the distorted cell without it, and moves with its band edge from r²SCAN to HSE06. Counted from the valence-band top, the runs put the level (+2/+1) at 3.94 eV and the level (+1/−1) at 5.19 eV.", "O₂ is taken as no richer than at 1000 K and 1 bar, and all else is at 0 K. With the Fermi level less than 3.42 eV above the valence-band top its energy is below zero, so it would form until it had pushed the Fermi level back."]}, "run_times": {"this_property": ["Our DFT code, r²SCAN single point (15 atoms, 4×4×4 k-mesh): 7 s on 4 vCPUs (Intel Xeon 6975P-C).", "Our DFT code, HSE06 single point with band energies (15 atoms, 3×3×3 k-mesh, bands at 1 k-point): 19 s on 16 vCPUs (AMD EPYC).", "Our DFT code, r²SCAN single point with band energies (15 atoms, 4×4×4 k-mesh, bands at 4 k-points): 6 s on 4 vCPUs (Intel Xeon).", "Our DFT code, r²SCAN DFPT Γ-point phonons, permittivity and Born charges with their ground state (15 atoms, 4×4×4 k-mesh, further k-points of its own for the field's response): 73 s on 4 vCPUs (AMD EPYC 9R45).", "pydefect, finite-size charge corrections, 26 runs: 2 to 4 s each on 4 vCPUs, summing to 57 s.", "Its runs, timed or not, include those on the perfect crystal, and any on an element, but not those behind its hull of competing phases."]}}